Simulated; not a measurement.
{"series": "Ions by the loss of Cl from BCl(NH2)ₙ, in the gas", "what_changes": "the number of NH2 ligands, n", "about": "These values are gathered from the members' own records, and the series may have further members that aren't given here. A pair of members is compared in the methods that have both. The methods disagree on it if two put it in opposite orders, each by more than any stated margin, and it's otherwise too close to tell if one is within that margin. Signs are counted likewise. A percentage is null where the mean size is within the margin. Agreement between methods doesn't show that they're right.", "quantities": [{"quantity": "the threshold at 0 K of dissociative attachment, with the electron on what is lost, in eV", "methods_and_checks": ["A threshold is the least energy that an electron has to bring for the parts at rest, with no barrier or resonance calculated, and a negative one means that the step gives out energy. Single points in PySCF, in a triple-zeta basis with diffuse functions (quadruple zeta for CCSD(T)), on ωB97X-D3(BJ) structures, with a shared spin–orbit shift and, unless the value is vertical, zero-point energy. A member may never have been made. Each ion has the lowest form that any start reached. Other isomers weren't searched for, and may lie lower. Thresholds of attachment aren't checked against measurements."], "members": [{"member": "e⁻ + BCl → B + Cl⁻", "ωB97M-V": 1.75, "PBE0-D3(BJ)": 1.73, "r²SCAN-D4": 1.68, "B2GP-PLYP-D3(BJ)": 1.62, "CCSD(T)": 1.68}, {"member": "e⁻ + BCl(NH2) → B(NH2) + Cl⁻", "ωB97M-V": 0.04, "PBE0-D3(BJ)": 0.5, "r²SCAN-D4": 0.58, "B2GP-PLYP-D3(BJ)": 0.26, "CCSD(T)": 0.08}, {"member": "e⁻ + BCl(NH2)2 → B(NH2)2 + Cl⁻", "ωB97M-V": 1.81, "PBE0-D3(BJ)": 1.7, "r²SCAN-D4": 1.59, "B2GP-PLYP-D3(BJ)": 1.73, "CCSD(T)": 1.76}], "agreement": {"margin": 0.05, "all methods": {"on_each_member's_sign": {"agree": 2, "disagree": 0, "too_close_to_tell": 1}, "on_each_pair's_order": {"agree": 2, "disagree": 1}}, "PBE0-D3(BJ) against ωB97M-V": {"on_each_member's_sign": {"agree": 2, "disagree": 0, "too_close_to_tell": 1}, "on_each_pair's_order": {"agree": 2, "disagree": 0, "too_close_to_tell": 1}, "mean_difference": 0.11, "mean_absolute_difference_as_percent_of_the_mean_size": 16.4, "mean_absolute_difference_in_changes_between_members_as_percent_of_their_mean_size": 32.2}, "r²SCAN-D4 against ωB97M-V": {"on_each_member's_sign": {"agree": 2, "disagree": 0, "too_close_to_tell": 1}, "on_each_pair's_order": {"agree": 2, "disagree": 1}, "mean_difference": 0.0833, "mean_absolute_difference_as_percent_of_the_mean_size": 23.1, "mean_absolute_difference_in_changes_between_members_as_percent_of_their_mean_size": 42.9}, "B2GP-PLYP-D3(BJ) against ωB97M-V": {"on_each_member's_sign": {"agree": 2, "disagree": 0, "too_close_to_tell": 1}, "on_each_pair's_order": {"agree": 3, "disagree": 0}, "mean_difference": 0.00333, "mean_absolute_difference_as_percent_of_the_mean_size": 11.9, "mean_absolute_difference_in_changes_between_members_as_percent_of_their_mean_size": 19.8}, "CCSD(T) against ωB97M-V": {"on_each_member's_sign": {"agree": 2, "disagree": 0, "too_close_to_tell": 1}, "on_each_pair's_order": {"agree": 3, "disagree": 0}, "mean_difference": -0.0267, "mean_absolute_difference_as_percent_of_the_mean_size": 4.4, "mean_absolute_difference_in_changes_between_members_as_percent_of_their_mean_size": 6.2}}}, {"quantity": "the threshold at 0 K of dissociative ionisation, in eV", "methods_and_checks": ["A threshold is the least energy that an electron has to bring for the parts at rest, with no barrier or resonance calculated, and a negative one means that the step gives out energy. Single points in PySCF, in a triple-zeta basis with diffuse functions (quadruple zeta for CCSD(T)), on ωB97X-D3(BJ) structures, with a shared spin–orbit shift and, unless the value is vertical, zero-point energy. A member may never have been made. Each ion has the lowest form that any start reached. Other isomers weren't searched for, and may lie lower. The check that follows covers only the members that are marked as within it. On 16 measured thresholds of dissociative ionisation (of halomethanes, three hydrides and three carbonyls), ωB97M-V is off by a mean of 0.25 eV (2.1%), which passes the limit of 3% that was set beforehand, as do its trends."], "members": [{"member": "e⁻ + BCl → B⁺ + Cl + 2 e⁻", "ωB97M-V": 13.59, "PBE0-D3(BJ)": 13.89, "r²SCAN-D4": 14.02, "B2GP-PLYP-D3(BJ)": 13.59, "CCSD(T)": 13.44}, {"member": "e⁻ + BCl(NH2) → B(NH2)⁺ + Cl + 2 e⁻", "ωB97M-V": 12.66, "PBE0-D3(BJ)": 12.8, "r²SCAN-D4": 12.78, "B2GP-PLYP-D3(BJ)": 12.61, "CCSD(T)": 12.67}, {"member": "e⁻ + BCl(NH2)2 → B(NH2)2⁺ + Cl + 2 e⁻", "ωB97M-V": 11.04, "PBE0-D3(BJ)": 11.11, "r²SCAN-D4": 11.12, "B2GP-PLYP-D3(BJ)": 11.01, "CCSD(T)": 11.11}], "agreement": {"margin": 0.05, "all methods": {"on_each_member's_sign": {"agree": 3, "disagree": 0}, "on_each_pair's_order": {"agree": 3, "disagree": 0}}, "PBE0-D3(BJ) against ωB97M-V": {"on_each_member's_sign": {"agree": 3, "disagree": 0}, "on_each_pair's_order": {"agree": 3, "disagree": 0}, "mean_difference": 0.17, "mean_absolute_difference_as_percent_of_the_mean_size": 1.4, "mean_absolute_difference_in_changes_between_members_as_percent_of_their_mean_size": 9.0}, "r²SCAN-D4 against ωB97M-V": {"on_each_member's_sign": {"agree": 3, "disagree": 0}, "on_each_pair's_order": {"agree": 3, "disagree": 0}, "mean_difference": 0.21, "mean_absolute_difference_as_percent_of_the_mean_size": 1.7, "mean_absolute_difference_in_changes_between_members_as_percent_of_their_mean_size": 13.7}, "B2GP-PLYP-D3(BJ) against ωB97M-V": {"on_each_member's_sign": {"agree": 3, "disagree": 0}, "on_each_pair's_order": {"agree": 3, "disagree": 0}, "mean_difference": -0.0267, "mean_absolute_difference_as_percent_of_the_mean_size": 0.2, "mean_absolute_difference_in_changes_between_members_as_percent_of_their_mean_size": 2.0}, "CCSD(T) against ωB97M-V": {"on_each_member's_sign": {"agree": 3, "disagree": 0}, "on_each_pair's_order": {"agree": 3, "disagree": 0}, "mean_difference": -0.0233, "mean_absolute_difference_as_percent_of_the_mean_size": 0.6, "mean_absolute_difference_in_changes_between_members_as_percent_of_their_mean_size": 8.6}}}, {"quantity": "the threshold at 0 K of dissociative attachment, with the electron on what remains, in eV", "methods_and_checks": ["A threshold is the least energy that an electron has to bring for the parts at rest, with no barrier or resonance calculated, and a negative one means that the step gives out energy. Single points in PySCF, in a triple-zeta basis with diffuse functions (quadruple zeta for CCSD(T)), on ωB97X-D3(BJ) structures, with a shared spin–orbit shift and, unless the value is vertical, zero-point energy. A member may never have been made. Each ion has the lowest form that any start reached. Other isomers weren't searched for, and may lie lower. Thresholds of attachment aren't checked against measurements."], "members": [{"member": "e⁻ + BCl → B⁻ + Cl", "ωB97M-V": 5.02, "PBE0-D3(BJ)": 4.78, "r²SCAN-D4": 4.68, "B2GP-PLYP-D3(BJ)": 4.91, "CCSD(T)": 4.95}, {"member": "e⁻ + BCl(NH2)2 → B(NH2)2⁻ + Cl", "ωB97M-V": 5.34, "PBE0-D3(BJ)": 5.32, "r²SCAN-D4": 5.29, "B2GP-PLYP-D3(BJ)": 5.26, "CCSD(T)": 5.13}], "agreement": {"margin": 0.05, "all methods": {"on_each_member's_sign": {"agree": 2, "disagree": 0}, "on_each_pair's_order": {"agree": 1, "disagree": 0}}, "PBE0-D3(BJ) against ωB97M-V": {"on_each_member's_sign": {"agree": 2, "disagree": 0}, "on_each_pair's_order": {"agree": 1, "disagree": 0}, "mean_difference": -0.13, "mean_absolute_difference_as_percent_of_the_mean_size": 2.5, "mean_absolute_difference_in_changes_between_members_as_percent_of_their_mean_size": 68.7}, "r²SCAN-D4 against ωB97M-V": {"on_each_member's_sign": {"agree": 2, "disagree": 0}, "on_each_pair's_order": {"agree": 1, "disagree": 0}, "mean_difference": -0.195, "mean_absolute_difference_as_percent_of_the_mean_size": 3.8, "mean_absolute_difference_in_changes_between_members_as_percent_of_their_mean_size": 90.6}, "B2GP-PLYP-D3(BJ) against ωB97M-V": {"on_each_member's_sign": {"agree": 2, "disagree": 0}, "on_each_pair's_order": {"agree": 1, "disagree": 0}, "mean_difference": -0.095, "mean_absolute_difference_as_percent_of_the_mean_size": 1.8, "mean_absolute_difference_in_changes_between_members_as_percent_of_their_mean_size": 9.4}, "CCSD(T) against ωB97M-V": {"on_each_member's_sign": {"agree": 2, "disagree": 0}, "on_each_pair's_order": {"agree": 1, "disagree": 0}, "mean_difference": -0.14, "mean_absolute_difference_as_percent_of_the_mean_size": 2.7, "mean_absolute_difference_in_changes_between_members_as_percent_of_their_mean_size": 43.8}}}]}